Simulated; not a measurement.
{"formula": "CuGa2", "space_group": "P4/mmm", "property": "optical response and colour of a metal", "method": {"name": "r²SCAN", "program": "dft", "known_error": "In our tests on 21 metals, its reflectance near 633 nm missed the measured one by 4 percentage points in the median, but by 19 to 28 in copper, TiN and AuAl₂, and in an earlier test by 38 in VN."}, "notes": ["The spectrum is that of independent particles, without local fields or spin–orbit coupling. The free electrons' damping isn't calculated, but taken as 0.1 eV. The transitions between bands are smeared by 0.1 eV, and their lifetimes, which would smooth peaks and dips, are left out.", "A reflectance is a flat surface's at normal incidence, and the colour is that of its mirror reflection in daylight. They and ε are means over polarisations. The film is free-standing and has that mean ε, and the sunlight is AM1.5G. The sphere is far smaller than the wavelength, and a value for a range is a mean over photon energy.", "r²SCAN puts the filled d bands of Cu too high, so any transitions from them begin too low, in a true metal by some tenths of an eV.", "The lowest plasmon is taken as the first energy at which ε₁ rises through zero with an ε₂ under 2, or under 5 if that zero is sharp. The strongest peak of energy loss can lie far higher. Over 8 eV ε₁ often grazes zero, so the plasmon can be many eV wide, and another zero could have counted. Its energy hasn't been tested against measurement.", "The remaining notes are on the crystal's structure and ground state.", "A real form can lie above another if it is made at high pressure or temperature. DFT can also misrank two forms, as r²SCAN puts rutile above anatase, and hcp Co above bcc."], "structure": {"cell": {"a": 2.815, "c": 5.749}, "sites": [["Cu", "1a", 0, 0, 0], ["Ga", "2h", 0.5, 0.5, 0.2833]], "relaxed_in": "r²SCAN", "starting_structure": "a measured one from the Crystallography Open Database"}, "values": {"unscreened_plasma_energy_of_free_electrons_eV": 7.91, "least_unscreened_plasma_energy_over_polarisations_eV": 6.54, "polarisation_of_plasmon_and_onset": "across c", "lowest_plasmon_eV": 14.66, "interband_onset_eV": null, "reflectance_percent": {"450 nm": 70, "550 nm": 67, "633 nm": 65, "650 nm": 65}, "permittivity_at_633_nm": {"ε1": -4.2, "ε2": 33}, "interband_ε2": {"0.5 eV": 16, "0.75 eV": 21, "1 eV": 24, "1.25 eV": 21, "1.5 eV": 29, "2 eV": 33, "3 eV": 21, "5 eV": 6.5}, "plasmonic_quality_−ε1/ε2_at_633_nm": 0.13, "colour_CIELAB": {"L*": 86, "a*": 0, "b*": -2, "C*": 2}, "sunlight_absorbed_by_an_opaque_piece_percent": 29, "daylight_through_a_10_nm_film_percent": 11, "width_of_hyperbolic_range_eV": 0.0, "absorption_of_a_small_sphere_in_water_um2_per_um3": {"400 to 700 nm": 8.5, "700 to 1350 nm": 3.8}, "mean_interband_ε2_from_800_to_2500_nm": 22}, "ground_state": {"method": "r²SCAN", "program": "dft", "energy_above_hull_meV_per_atom": 20, "magnetic_order": "none"}, "notes_on_the_results": {"notes": ["The free electrons' plasma energy is 7.91 eV (8.5 across c and 6.5 along c). The plasmon is given for light polarised across c, where the crystal conducts best. With the transitions between bands, the lowest plasmon lies at 14.66 eV, where that polarisation's ε₁ rises through zero and ε₂, with the free electrons' part, is 0.32.", "Up to 8 eV, the mean ε₂ of the transitions between bands has local peaks of 26 at 0.9 eV and 34 at 2.2 eV. For light polarised across c, the ε₂ of the transitions between bands is already over 1 at 0.3 eV, the lowest energy that is looked at, so no onset is given. A clear window, in which it stays under 1 just above the plasmon, is looked for only where the plasmon lies under 5 eV.", "At 633 nm, by axis, ε is −11 + 29i across c and 8.6 + 42i along c. Depending on the polarisation, it reflects 67% across c and 63% along c, a contrast of 4 points.", "The absorption of a small sphere of it in water has no strong, clear peak between 0.5 and 5 eV, but rises to 71 μm² per μm³ by 5 eV. The sphere's plasmon needs ε₁ near −3.5 and a small ε₂.", "From 1.14 eV to 2.19 eV, ε₁ is negative for one polarisation and positive for another. But to count as hyperbolic it has to be larger in size than ε₂ in both, and no such range is 0.05 eV wide. Within that stretch it comes nearest at 1.37 eV, where ε is −17 + 25i across c and 17 + 26i along c.", "The remaining notes are on the crystal's structure and ground state.", "The crystal lies 20 meV per atom above another structure of this formula, one built by analogy with a form of CuAl₂, in space group Fm-3m."]}, "run_times": {"this_property": ["r²SCAN single point with independent-particle optics (3 atoms, 1,210 k-points, 15 empty bands): 3.3 min on 4 vCPUs (AMD EPYC)."]}}